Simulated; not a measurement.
{"formula": "Ge4Se3S", "space_group": "P-1", "property": "a dopant's or impurity's charge states, levels and formation energy", "of": {"defect": "P on Ge's site", "site": ["Ge", "2i", 0.2437, 0.8702, 0.3798]}, "series": ["Guests on Ge's site in Ge4Se3S (P-1)", "P on Ge's site in different crystals"], "results": {"r²SCAN+rVV10": {"method": {"name": "r²SCAN+rVV10 supercell at one k-point, searched from several starting structures in PBEsol, corrected for its size, and set against HSE06's band edges, with the energies of the states that are stable or nearly so from a larger supercell of 144 atoms at four k-points", "program": "VASP 6.6.1 for the supercells and the alignment of the band edges, and our DFT code for the host's permittivities, gap in HSE06 and competing phases, with our own scripts for the search, the relaxations and the size correction", "known_error": "As it's run here, 16 levels of single donors were 0.12 eV from measured ones on average, or 39% of their mean depth. It gave no value for 4 more, which may be the harder ones. The tests of the method as it's run here weren't blind: the calculation, and our rules for which values count, were refined after results on those cases had been seen, though nothing was fitted to them. With earlier builds and no larger supercell, a blind test missed our pass mark on 20 donors, whose depths were 0.15 eV from measured ones on average (75% of the mean depth). Formation energies were checked only for 8 interstitial 3d metals in Si, and were 0.43 eV (16%) from measured ones on average, and mostly too low.", "formation_energies": "They are VASP's, all shifted by under 0.01 eV, which is our DFT code's difference from it on single points at a charge of +1, each with its own elements. That is because VASP's PAW files here are lighter."}, "values": {"host_band_gap_in_HSE06_eV": 1.46, "stable_charges": [1, -1], "transition_levels": [{"charges": "+1/-1", "above_valence_band_eV": 0.85, "below_conduction_band_eV": 0.6}], "formation_energy_with_fermi_level_at_valence_band_top_eV": {"+1": 0.52, "-1": 2.22}, "formation_energy_with_fermi_level_in_mid_gap_eV": 1.25, "growth_for_these_energies": {"favours_the_defect": "most", "chemical_potentials_from_elements_at_0_K_eV": {"P": -0.09, "Ge": 0.0}, "in_equilibrium_with": ["the phases into which the crystal would decompose, in its place", "elemental Ge", "solid GePS (structure by analogy)", "solid GeS₂ from the Materials Project"]}}, "bader_charges": {"method": "Bader's partition of r²SCAN+rVV10's density in our DFT code, on VASP's structures and spins, in units of e. They are usually much smaller than formal charges.", "by_the_cell's_charge": {"+1": {"guest": 0.56, "atom_that_it_replaces": 0.75, "nearest_neighbours": [{"element": "Se", "count": 2, "mean_charge": -0.47, "in_the_perfect_crystal": -0.68}, {"element": "S", "count": 1, "mean_charge": -0.73, "in_the_perfect_crystal": -0.86}]}, "−1": {"guest": 0.04, "atom_that_it_replaces": 0.75, "nearest_neighbours": [{"element": "Ge", "count": 1, "mean_charge": 0.63, "in_the_perfect_crystal": 0.74}, {"element": "Se", "count": 2, "mean_charge": -0.52, "in_the_perfect_crystal": -0.68}]}}}, "second_code": {"method": "Our DFT code repeated the stable states in r²SCAN+rVV10 as single points on VASP's structures and spins, with its own PAW files and its own energies of the elements. It then searched each for a lower electronic state, with the spin free and the atoms held. The structures, the band edges, any change in a larger supercell and any hydrogen-like estimate are taken from the first calculation, so those aren't checked.", "levels_above_valence_band": {"(+1/−1)": {"VASP_eV": 0.85, "dft_eV": 0.85, "difference_as_percent_of_the_gap": 0.1}}, "formation_energy_from_the_elements_in_mid_gap": {"VASP_eV": 1.16, "dft_eV": 1.16, "difference_as_percent": 0.0}, "search_by_charge": {"+1": "It found no state more than 0.05 eV lower.", "−1": "It found no state more than 0.05 eV lower."}}}, "HSE06": {"method": {"name": "HSE06 supercell at one k-point, with the atoms relaxed from where r²SCAN+rVV10 left them after a search in PBEsol, and corrected for its size, with r²SCAN+rVV10's changes of energy in a larger supercell of 144 atoms at four k-points", "program": "Our DFT code, after the semilocal runs in VASP 6.6.1, with our own scripts for the search, the relaxations and the size correction", "known_error": "As it's run here, 19 levels of single donors were 0.10 eV from measured ones on average, or 32% of their mean depth. It gave no value for 1 more, which may be the harder ones. The tests of the method as it's run here weren't blind: the calculation, and our rules for which values count, were refined after results on those cases had been seen, though nothing was fitted to them. With an earlier build of VASP, no larger supercell and the atoms held, a blind test missed our pass mark on 20 donors, whose depths were 0.13 eV from measured ones on average (59% of the mean depth)."}, "values": {"host_band_gap_eV": 1.47, "stable_charges": [1, -1], "transition_levels": [{"charges": "+1/-1", "above_valence_band_eV": 0.9, "below_conduction_band_eV": 0.56}]}}, "DD-RSH-CAM": {"method": {"name": "DD-RSH-CAM supercell at one k-point, with the atoms relaxed from where r²SCAN+rVV10 left them after a search in PBEsol, and corrected for its size, with r²SCAN+rVV10's changes of energy in a larger supercell of 144 atoms at four k-points", "program": "Our DFT code, after the semilocal runs in VASP 6.6.1, with our own scripts for the search, the relaxations and the size correction", "known_error": "As it's run here, 20 levels of single donors were 0.15 eV from measured ones on average, or 50% of their mean depth, and mostly too deep. The tests of the method as it's run here weren't blind: the calculation, and our rules for which values count, were refined after results on those cases had been seen, though nothing was fitted to them. With an earlier build of VASP, no larger supercell and the atoms held, a blind test missed our pass mark on 17 donors, whose depths were 0.19 eV from measured ones on average (79% of the mean depth)."}, "values": {"host_band_gap_eV": 1.41, "stable_charges": [1, -1], "transition_levels": [{"charges": "+1/-1", "above_valence_band_eV": 0.9, "below_conduction_band_eV": 0.51}]}}}, "agreement": "The functionals r²SCAN+rVV10, HSE06 and DD-RSH-CAM agree that this defect can turn positive (a donor level) or negative (an acceptor level), and that it is stable at a charge of +1 and −1. A level counts here however deep it is, and needn't dope the crystal. The one level that can be compared is (+1/−1): r²SCAN+rVV10, HSE06 and DD-RSH-CAM put it 58%, 61% and 64% of the way up their gaps, and differ by 6% of the gap. These results aren't independent: the hybrids start from r²SCAN+rVV10's structures and spins, or from each other's, and try no other charge, and r²SCAN+rVV10 takes HSE06's band edges.", "formation_energy_from_the_elements_in_mid_gap": {"about": "The guest comes from its element at 0 K, and any atom that it replaces returns to its own, so no compound limits their chemical potentials. The Fermi level is in the middle of HSE06's gap, and each method has its own lowest charge there. The elements have r²SCAN's structures and magnetic orders in each method, but for weak moments and moves worth under 0.05 eV, and any change that r²SCAN found in a larger supercell is added in each. Unless it's noted otherwise, the r²SCAN and rev-vdW-DF2 values are VASP's, shifted by our DFT code's difference from it on single points in r²SCAN. The HSE06 value comes from the same code and supercells as its levels, with no dispersion forces. The rev-vdW-DF2 value comes from single points in VASP on r²SCAN's structures and spins, at each charge within 0.5 eV of the lowest in r²SCAN. HSE06's and rev-vdW-DF2's formation energies haven't been checked against measurements.", "r²SCAN+rVV10": {"program": "VASP, shifted towards our DFT code", "charge": 1, "energy_eV": 1.16}, "HSE06": {"program": "our DFT code", "charge": 1, "energy_eV": 1.1, "by_charge_with_fermi_level_at_valence_band_top_eV": {"+1": 0.37, "−1": 2.18}}, "rev-vdW-DF2": {"program": "VASP, shifted towards our DFT code", "charge": 1, "energy_eV": 1.16}, "agreement": {"on_the_sign": "they agree", "spread_eV": 0.06, "spread_as_percent_of_the_mean_size": 5}}, "explaining_quantities": {"about": "These are for the first supercell, and the charges that came out stable, except those whose energy is only an estimate. Each functional relaxes from the last one's structure, and stops once it's predicted to gain under 8 meV more (16 in r²SCAN, after its first step), so distances may be a few hundredths of an Å off its own minimum, or still the last one's. One k-point can split bonds that should be equal, by as much as 6% for a soft centre in a narrow gap, and so a splitting of that size doesn't show a real distortion. A guest's move off its site may be false too. Orbitals are Kohn–Sham ones at the supercell's one k-point, which misses the band edges, and count from that functional's own valence-band top with no correction for the cell's charge, so they aren't transition levels. The nearest atoms needn't all be bonded.", "host_band_edges_on_r²SCAN+rVV10's_structure_with_the_mean_potentials_aligned": {"r²SCAN+rVV10": {"valence_band_top_eV": 0.0, "conduction_band_bottom_eV": 1.1}, "HSE06": {"valence_band_top_eV": -0.16, "conduction_band_bottom_eV": 1.3}}, "host_static_permittivity_in_r²SCAN_principal_values": [17.0, 17.6, 21.9], "r²SCAN+rVV10": {"moments_and_shares": "within VASP's atomic spheres", "nearest_atoms_of_the_replaced_atom_Å": {"S": [2.44], "Se": [2.56, 2.58]}, "by_charge": {"+1": {"nearest_atoms_Å": {"S": [2.15], "Se": [2.33, 2.33]}, "guest_off_its_site_Å": 0.36, "largest_move_of_a_host_atom_Å": 0.23, "the_cell's_moment_μB": 0, "highest_filled_orbital": {"eV": -0.2, "percent_on_the_guest": 0}, "lowest_empty_orbital": {"eV": 1.16, "percent_on_the_guest": 4}}, "-1": {"nearest_atoms_Å": {"Se": [2.32, 2.33], "Ge": [2.43]}, "guest_off_its_site_Å": 0.83, "largest_move_of_a_host_atom_Å": 0.82, "the_cell's_moment_μB": 0, "highest_filled_orbital": {"eV": -0.14, "percent_on_the_guest": 5}, "lowest_empty_orbital": {"eV": 1.18, "percent_on_the_guest": 4}}}}, "HSE06": {"moments_and_shares": "Hirshfeld's and Voronoi's, in our DFT code", "nearest_atoms_of_the_replaced_atom_Å": {"S": [2.43], "Se": [2.56, 2.56]}, "by_charge": {"+1": {"nearest_atoms_Å": {"S": [2.14], "Se": [2.31, 2.31]}, "guest_off_its_site_Å": 0.37, "largest_move_of_a_host_atom_Å": 0.22, "the_cell's_moment_μB": 0, "highest_filled_orbital": {"eV": -0.2, "percent_on_the_guest": 0}, "lowest_empty_orbital": {"eV": 1.54, "percent_on_the_guest": 3}}, "-1": {"nearest_atoms_Å": {"Se": [2.3, 2.31], "Ge": [2.43]}, "guest_off_its_site_Å": 0.83, "largest_move_of_a_host_atom_Å": 0.82, "the_cell's_moment_μB": 0, "highest_filled_orbital": {"eV": -0.15, "percent_on_the_guest": 4}, "lowest_empty_orbital": {"eV": 1.56, "percent_on_the_guest": 3}}}}, "DD-RSH-CAM": {"moments_and_shares": "Hirshfeld's and Voronoi's, in our DFT code", "nearest_atoms_of_the_replaced_atom_Å": {"S": [2.44], "Se": [2.56, 2.57]}, "by_charge": {"+1": {"nearest_atoms_Å": {"S": [2.14], "Se": [2.32, 2.32]}, "guest_off_its_site_Å": 0.37, "largest_move_of_a_host_atom_Å": 0.22, "the_cell's_moment_μB": 0, "highest_filled_orbital": {"eV": -0.18, "percent_on_the_guest": 1}, "lowest_empty_orbital": {"eV": 1.49, "percent_on_the_guest": 3}}, "-1": {"nearest_atoms_Å": {"Se": [2.31, 2.32], "Ge": [2.44]}, "guest_off_its_site_Å": 0.83, "largest_move_of_a_host_atom_Å": 0.81, "the_cell's_moment_μB": 0, "highest_filled_orbital": {"eV": -0.14, "percent_on_the_guest": 3}, "lowest_empty_orbital": {"eV": 1.52, "percent_on_the_guest": 3}}}}}, "structure": {"host": {"relaxed_in": "r²SCAN+rVV10", "relaxed_by": "our DFT code", "cell": {"a": 5.879, "b": 5.879, "c": 11.485, "alpha": 101.76, "beta": 102.22, "gamma": 100.71}, "sites": [["Ge", "2i", 0.1277, 0.246, 0.1248], ["Ge", "2i", 0.2418, 0.616, 0.6208], ["Ge", "2i", 0.2437, 0.8702, 0.3798], ["Ge", "2i", 0.3627, 0.2547, 0.8678], ["Se", "2i", 0.2075, 0.697, 0.1512], ["Se", "2i", 0.2975, 0.8064, 0.8498], ["Se", "2i", 0.3033, 0.2989, 0.3545], ["S", "2i", 0.1889, 0.2112, 0.6502]], "starting_structure": "an ordered model of a disordered alloy, made by putting other elements into a structure from the Materials Project or the Crystallography Open Database and relaxing it with the learned potential PET-OMat"}, "defect_in_r²SCAN+rVV10": {"supercell_vectors_Å": [[-11.759, 0.017, -0.021], [3.539, -2.952, -10.849], [-3.71, -11.548, 0.007]], "the_16_nearest_atoms_from_the_guest_by_charge_Å": {"+1": [["S", -2.11, -0.4, -0.12], ["Se", 0.03, 2.33, -0.05], ["Se", 0.63, -0.44, -2.2], ["Se", 1.15, -3.27, 0.06], ["S", 3.58, -0.41, 0.02], ["Ge", -2.13, -2.9, 0.32], ["Ge", -0.24, -2.21, 2.94], ["S", -1.25, 1.16, 3.28], ["Ge", 2.22, 0.76, 2.94], ["Ge", -2.8, 0.03, -2.57], ["Ge", -0.46, 2.86, -2.6], ["Ge", 2.63, 2.85, 0.32], ["Ge", 0.74, -3.04, -2.44], ["Ge", 3.21, -0.09, -2.35], ["Se", 2.28, -1.79, 3.24], ["Se", -1.75, -3.39, -2.16]], "-1": [["Se", -0.82, 2.16, -0.1], ["Se", 0.0, -0.68, -2.23], ["Ge", 1.7, 1.72, 0.18], ["S", 3.07, -0.97, -0.23], ["Ge", 1.45, 0.39, 2.89], ["S", -3.28, -0.73, -0.08], ["Se", 0.39, -3.58, -0.06], ["Ge", 2.58, -0.58, -2.59], ["Se", 2.28, 1.93, -2.31], ["S", -2.03, 0.75, 3.13], ["Ge", -1.2, 2.52, -2.65], ["Ge", -1.06, -2.56, 2.78], ["Se", 1.48, -2.15, 3.1], ["Ge", -0.1, -3.25, -2.5], ["Ge", -3.42, -0.5, -2.4], ["Ge", -3.03, -3.05, 0.24]]}}}, "notes": {"on all the methods": ["Charges from +3 to −1 were calculated, in a supercell of 64 atoms whose images lie 11.8 Å apart. There, at one mean-value k-point, away from Γ, VASP relaxed 84 defect structures with PBEsol, and then, with r²SCAN+rVV10, the best at each charge that the defect held. A relaxation stops, often at its first step in the second functional, once it is predicted to gain under 4 meV more in the first or 8 meV in the second (16 after its first step), and that gain is counted. One that runs out of steps may have up to 50 meV left. The size correction (after Kumagai and Oba) uses a static permittivity of 17 to 22 by axis. Of the structures in PBEsol, 16 began from random distortions on the reported site, at charges of +1 and −1, and three of these came to no usable end. Where PBEsol left other forms near the best there, the lowest few were relaxed in r²SCAN+rVV10 too. Last, two in PBEsol began from the best structure of a nearby charge. That stage found no clearly lower state that is counted. Each of three sites of Ge had its own search through the charges. The numbers here are for the site Ge3, on which the defect costs least in r²SCAN+rVV10, to within 0.05 eV, at a charge of −1. Of the four sites that Ge has, only three were calculated.", "The levels on the other sites are only for information, and are from r²SCAN+rVV10's energies in the first supercell, counted from HSE06's valence-band top. On Ge1 it costs 0.08 eV less in mid-gap, and has (+1/−1) at 0.97 eV. On Ge2 it costs 0.01 eV more in mid-gap, and has (+1/−1) at 0.90 eV.", "Only the nearest neighbours are listed, so longer bonds may be left out.", "An element's sites are numbered in the order in which the structure lists them.", "Every value leaves out spin–orbit coupling, which in r²SCAN+rVV10 hardly changes the host's gap.", "The host was relaxed with its symmetry kept. On a coarser k-mesh that both codes took, VASP's gap with the supercell's PAW files differs from our DFT code's in HSE06 by −0.006 eV (−0.4%), and in DD-RSH-CAM by +0.026 eV (+1.8%).", "DD-RSH-CAM's share of exact exchange comes from the electronic permittivity in r²SCAN, and wasn't made self-consistent. Fitted to the screening in the random-phase approximation on r²SCAN's bands, its inverse range is 1.24 Å⁻¹.", "The search can still miss a lower structure. In 91 settled defects of a random sample, twelve further random starting structures at each charge that they held lowered the least energy at some Fermi level by over 0.1 eV in 11, in r²SCAN's first supercell. The median of those falls was 0.4 eV (17% of the gap), and the largest 1.9 eV. Counting unstable charges too, 27 of 424 states fell by over 0.1 eV. This record's values include no such further random structures.", "To scale any error here, 0.1 eV is 6.9% of this crystal's gap in HSE06. The tests and other runs of ours that the methods' notes cite mostly used earlier builds of the programs."], "on r²SCAN+rVV10": ["Aligned by the mean electrostatic potential, HSE06's valence-band top lies 0.16 eV below r²SCAN+rVV10's, and its conduction-band bottom 0.19 eV above r²SCAN+rVV10's, whose gap is 1.10 eV with the supercell's settings. Unless it is said below, a deep level stays put while those edges move, so its depth changes by that edge's shift.", "With r²SCAN+rVV10, VASP also relaxed the states that are stable or nearly so in a larger supercell, of 144 atoms whose images lie 15.6 Å apart, and corrected them likewise. That changed their energies by −0.01 eV at +1 and −0.01 eV at −1. In that cell they and the perfect crystal were last relaxed with four k-points in place of one, which by itself changed their energies by up to 0.02 eV. The results include those changes, while the structures are the first cell's. Any other charge takes the change of the nearest one that was repeated. Counting from the valence-band top, the first cell alone gave (+1/−1) at 0.85 eV.", "The level (+1/−1) takes more than one electron at once (negative U), and there the charge 0 lies 0.59 eV higher by a hydrogen-like estimate.", "At a charge of +1, it has 1 S at 2.15 Å and 2 Se at 2.33 Å, where Ge had 1 S at 2.43 Å and 2 Se at 2.56 Å, and lies 0.4 Å off the site. At a charge of −1, it has 2 Se at 2.32 Å and 1 Ge at 2.43 Å, where Ge had 1 S at 2.43 Å and 2 Se at 2.56 Å (of which 1 S is now 3.36 Å away), and lies 0.8 Å off the site, and one Ge atom has moved 0.8 Å towards the defect's site.", "These energies put the crystal 31 meV per atom above its competing phases of other formulas, so it is taken as level with them, which narrows the chemical potentials' range or fixes them.", "The chemical potentials rest on energies at 0 K in r²SCAN+rVV10, by our DFT code, of the elements, the host and any competing phases, each relaxed within its symmetry and searched for lower magnetic states in small cells. Those phases were picked from lists of known and predicted crystals by earlier calculations and learned potentials' estimates, so one may have been missed. Unmeasured cells that seem to be only the host with a little of the guest weren't counted.", "The potentials depend on a compound of which our lists have no measured structure. If it isn't really so stable, the defect would usually cost less."], "on HSE06": ["Our DFT code then relaxed the perfect cell and two of the defect's structures in HSE06, on the same lattice but without dispersion forces. The perfect cell's atoms moved by up to 0.02 Å, which gained 0.02 eV, and the defect's structures were given the same moves beforehand. The valence-band top and the gap of 1.47 eV are HSE06's by our DFT code for the crystal's own cell, whose atoms were relaxed likewise, but on a k-mesh and with its symmetry kept. That widened the gap by 0.01 eV.", "At each structure's end our DFT code searched for a lower electronic state, with the net spin free. The atoms were held in that search, so it can miss a state that is lower only once they have moved. For the states that count it found none more than 0.03 eV lower.", "With r²SCAN+rVV10, VASP also relaxed the states that are stable or nearly so in a larger supercell, of 144 atoms whose images lie 15.6 Å apart, and corrected them likewise. That changed their energies by −0.01 eV at +1 and −0.01 eV at −1. In that cell they and the perfect crystal were last relaxed with four k-points in place of one, which by itself changed their energies by up to 0.02 eV. HSE06 wasn't run in that cell, and its energies at those charges are given the same changes. Any other charge takes the change of the nearest one that was repeated.", "As the Fermi level rises through the gap, the defect's charge goes from +1 to −1. (+1/−1) lies 0.90 eV above the valence-band top and 0.56 eV below the conduction-band bottom. It takes more than one electron at once (negative U), and there the charge 0 lies 0.55 eV higher by a hydrogen-like estimate.", "Counting from the valence-band top, the study from r²SCAN+rVV10's energies, in HSE06's gap of 1.46 eV on r²SCAN's structure, has (+1/−1) at 0.85 eV.", "At a charge of +1, it has 1 S at 2.14 Å and 2 Se at 2.31 Å, where Ge had 1 S at 2.43 Å and 2 Se at 2.56 Å, and lies 0.4 Å off the site. At a charge of −1, it has 2 Se at 2.31 Å and 1 Ge at 2.43 Å, where Ge had 1 S at 2.43 Å and 2 Se at 2.56 Å (of which 1 S is now 3.38 Å away), and lies 0.8 Å off the site, and one Ge atom has moved 0.8 Å towards the defect's site.", "The defect's own relaxation in HSE06 gained 0.02 eV at +1 and 0.02 eV at −1."], "on DD-RSH-CAM": ["Our DFT code then relaxed the perfect cell and two of the defect's structures in DD-RSH-CAM, on the same lattice but without dispersion forces. The perfect cell's atoms moved by up to 0.02 Å, which gained 0.01 eV, and the defect's structures were given the same moves beforehand. The valence-band top and the gap of 1.41 eV are DD-RSH-CAM's by our DFT code for the crystal's own cell, whose atoms were relaxed likewise, but on a k-mesh and with its symmetry kept. That hardly changed the gap. DD-RSH-CAM's share of exact exchange falls from 100% at short range to 8% at long range, which is the inverse of the crystal's electronic permittivity, and is half way between at 0.4 Å.", "At each structure's end our DFT code searched for a lower electronic state, with the net spin free. The atoms were held in that search, so it can miss a state that is lower only once they have moved. For the states that count it found none more than 0.03 eV lower.", "With r²SCAN+rVV10, VASP also relaxed the states that are stable or nearly so in a larger supercell, of 144 atoms whose images lie 15.6 Å apart, and corrected them likewise. That changed their energies by −0.01 eV at +1 and −0.01 eV at −1. In that cell they and the perfect crystal were last relaxed with four k-points in place of one, which by itself changed their energies by up to 0.02 eV. DD-RSH-CAM wasn't run in that cell, and its energies at those charges are given the same changes. Any other charge takes the change of the nearest one that was repeated.", "As the Fermi level rises through the gap, the defect's charge goes from +1 to −1. (+1/−1) lies 0.90 eV above the valence-band top and 0.51 eV below the conduction-band bottom. It takes more than one electron at once (negative U), and there the charge 0 lies 0.50 eV higher by a hydrogen-like estimate.", "Counting from the valence-band top, the study from r²SCAN+rVV10's energies, in HSE06's gap of 1.5 eV, has (+1/−1) at 0.85 eV. That puts (+1/−1) 0.60 eV below HSE06's conduction-band bottom.", "At a charge of +1, it has 1 S at 2.14 Å and 2 Se at 2.32 Å, where Ge had 1 S at 2.43 Å and 2 Se at 2.56 Å, and lies 0.4 Å off the site. At a charge of −1, it has 2 Se at 2.31 Å and 1 Ge at 2.44 Å, where Ge had 1 S at 2.43 Å and 2 Se at 2.56 Å (of which 1 S is now 3.37 Å away), and lies 0.8 Å off the site, and one Ge atom has moved 0.8 Å towards the defect's site.", "The defect's own relaxation in DD-RSH-CAM gained 0.02 eV at +1 and 0.02 eV at −1."]}, "run_times": ["HSE06 single point, with a search for lower states, in our DFT code (64 atoms): 206 s on 8 vCPUs (AMD EPYC).", "HSE06 relaxation, with a search for lower states, in our DFT code, 3 runs (64 atoms): 131 to 649 s each on 8 vCPUs (AMD EPYC, Intel Xeon).", "HSE06 band edges of the host in our DFT code (16 atoms): 18 s on 16 vCPUs (AMD EPYC).", "HSE06 relaxation of the host's own cell in our DFT code (16 atoms): 236 s on 8 vCPUs (Intel Xeon).", "HSE06 band edges of the host in our DFT code (16 atoms): 35 s on 8 vCPUs (AMD EPYC).", "DD-RSH-CAM single point, with a search for lower states, in our DFT code (64 atoms): 311 s on 8 vCPUs (AMD EPYC).", "DD-RSH-CAM relaxation, with a search for lower states, in our DFT code, 3 runs (64 atoms): 286 to 856 s each on 8 vCPUs (AMD EPYC, Intel Xeon).", "DD-RSH-CAM band edges of the host in our DFT code (16 atoms): 32 s on 16 vCPUs (AMD EPYC).", "DD-RSH-CAM relaxation of the host's own cell in our DFT code (16 atoms): 495 s on 8 vCPUs (Intel Xeon).", "DD-RSH-CAM band edges of the host in our DFT code (16 atoms): 177 s on 8 vCPUs (Intel Xeon).", "HSE06 single point of a reference in our DFT code, 2 runs (2 to 4 atoms): 9 to 16 s each on 8 vCPUs (AMD EPYC).", "r²SCAN+rVV10 single point, with a search for lower states, in our DFT code, 3 runs (64 atoms): 156 to 227 s each on 8 vCPUs (Intel Xeon).", "r²SCAN+rVV10 single point of a reference in our DFT code, 2 runs (2 to 4 atoms): 3 to 10 s each on 8 vCPUs (AMD EPYC, Intel Xeon)."]}